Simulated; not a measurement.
{"material": "amorphous SiO₂/largely crystalline HfO₂ with an oxide layer of B, at 10.9×10¹⁴ cations/cm²", "family": "thinner and thicker dipole layers between amorphous silica and largely crystalline hafnia", "design": {"dopant": "B", "codopant": null, "share": 50, "cations": 12}, "added_cations_1e14_per_cm2": {"B": 10.88}, "method": "Learned potentials made this structure. NEP89 quenched the two films, and PET-MAD relaxed them, and then, with every mass set to 25 u, melted the middle of the stack at 5000 K, held it at 3200 K for 4.5 ps, cooled it to 1400 K in 9 ps and then to 100 K, and relaxed it. r²SCAN at 500 eV (PAW, Γ point, dipole correction) then relaxed it for up to 12 steps, towards 0.12 eV/Å. Atoms tagged 0 stayed where the potentials put them, and those tagged 2 moved as one body. The undoped stacks' and crystalline oxides' values were calculated beforehand in the DFT code, with the same PAW files. A threshold shift is the vacuum step of a blank, which is the same stack with a layer of HfO₂, less this stack's. The blank's layer has as many cations as this one. What HSE06 adds to the blank is taken from a blank with eight. No cell was tested for whether bonds still join the silica to the hafnia.", "check_against_measurements": "At this dose the method failed its check. With La, Al and Y, mean shifts from the blank were 0.37 V off, where predicting no shift gives 0.29, though the three came out in the measured order. From the stack with no layer, which wasn't the check's zero, they were 0.20 V off. The measured values were interpolated or scaled from other doses, and the other elements and quantities are unchecked at this one. No measured shift was compared for B.", "limits": "There is no silicon channel, gate metal or fixed charge, and the layer was put at the interface by hand. The potentials have no explicit long-range electrostatics. PET-MAD's energies favour large dipoles more than r²SCAN's do, so it probably exaggerates differences between layers. The slab's free faces can set its gap. The melt's height is fixed by an assumed volume for each oxide, which the added thickness mostly repeats.", "note": "This is one small glass. Its step scatters from glass to glass by 0.6 to 1.2 V, depending on the layer, so only the mean of many is a prediction. A state's shares are as the DFT code divides it among the atoms, and another division would give other shares.", "zero_of_the_shifts": "The blank only adds HfO₂ to HfO₂, which should shift nothing, yet its vacuum step lies 0.41 ± 0.05 V from that of the stack with no layer, for an unknown cause. So the zero of these shifts is unsure by about that much, and those from the blank were mostly more negative than the measured ones. This layer's mean shift is negative from the blank and positive from the stack with no layer, so the calculation doesn't show which way it moves a threshold.", "threshold_shift_of_all_cells_V": {"mean": -0.184, "standard_error": 0.105, "cells": 127, "mean_from_the_stack_with_no_layer": 0.22}, "r2SCAN": {"vacuum_step_hafnia_less_silica_eV": -2.335, "slab_gap_eV": 3.218, "highest_filled_state_shares": {"O": 0.95, "Si": 0.05, "Hf": 0.0, "B": 0.0}, "lowest_empty_state_shares": {"O": 0.39, "Si": 0.0, "Hf": 0.61, "B": 0.0}, "threshold_shift_V": -0.211, "largest_force_left_eV_per_angstrom": 0.176, "dopants": {"B": {"effective_coordination_number": 2.98, "oxygen_bond_angstrom": 1.371, "share_of_its_oxygens_on_Si": 0.29, "share_of_its_oxygens_on_Hf": 0.43}}, "Si_O_Si_bridges": 44, "oxygens_on_one_Si": 8, "O_O_bonds": 0}, "structure_from_the_learned_potentials": {"cell_angstrom": [10.5, 10.5, 30.0], "elements": "O O Si O O O O Si Si O O Si O O O Si O O Si Si Si O O Si O O O Si O O Si Si O O O O O Si Si O O O Si Si O O Si O O Si O O O O O O O O O Si O Si Si O O O O Si Si O O Si Hf O O O Hf Hf O O O Hf O Hf O Hf Hf O O Hf Hf O O O O Hf O O O O Hf Hf O Hf Hf O O O O O O O O O Hf Hf Hf Hf O O O O O Hf O O Hf O O O O Hf O O O Hf Hf O O O Hf O O O O B B O O B B O B O O B O O B O B O O O B O B B O O B O O O", "tags": "100010111010110001101101111100110011101101010001000101011110010100001000112212121111212222222122211212122112112211121222122111111112122211221221111111111111111111111111111111", "positions_angstrom": [[9.222, 1.804, 11.184], [0.514, 7.755, 8.188], [7.578, 5.099, 6.226], [5.448, 2.96, 7.581], [0.059, 9.867, 11.383], [6.96, 9.418, 6.009], [0.764, 7.335, 11.926], [7.693, 2.322, 11.377], [2.525, 0.576, 9.65], [1.35, 4.02, 5.642], [1.576, 9.365, 13.511], [0.034, 3.964, 6.626], [1.061, 1.134, 9.994], [4.748, 9.47, 12.765], [3.249, 5.728, 5.872], [6.077, 6.374, 8.48], [7.47, 6.648, 5.653], [9.847, 6.223, 9.983], [9.837, 0.492, 10.365], [3.808, 7.034, 6.636], [5.928, 4.567, 10.679], [7.323, 3.73, 10.634], [5.039, 7.69, 5.808], [7.593, 1.636, 14.275], [5.847, 4.171, 14.496], [8.316, 9.96, 10.395], [6.574, 1.286, 10.822], [8.332, 7.615, 13.78], [6.71, 7.757, 7.913], [0.316, 5.029, 7.818], [6.846, 10.432, 9.924], [4.296, 9.333, 11.234], [4.504, 6.445, 8.01], [2.979, 3.756, 7.713], [9.127, 1.278, 14.717], [3.272, 0.04, 10.992], [2.774, 5.596, 12.211], [4.164, 3.02, 8.538], [9.918, 6.169, 11.59], [9.564, 8.676, 13.6], [4.05, 3.232, 5.39], [1.905, 6.176, 9.77], [5.555, 2.891, 5.974], [0.312, 8.923, 12.616], [9.461, 0.794, 8.82], [3.743, 1.508, 8.946], [9.966, 0.881, 7.291], [5.618, 9.375, 10.293], [0.534, 10.145, 6.978], [2.902, 4.169, 6.122], [2.411, 9.718, 8.718], [8.68, 6.628, 12.495], [6.595, 4.036, 5.462], [6.862, 8.208, 13.527], [0.008, 2.388, 7.014], [7.503, 2.585, 12.973], [8.284, 6.993, 15.264], [6.143, 6.05, 10.043], [3.402, 7.936, 11.119], [0.559, 6.25, 8.829], [9.084, 4.483, 6.061], [5.939, 9.494, 13.826], [1.488, 8.949, 7.632], [4.681, 3.846, 9.884], [8.576, 0.774, 6.481], [6.12, 1.372, 5.799], [6.996, 5.216, 7.762], [7.029, 0.372, 6.735], [2.334, 6.765, 11.216], [2.605, 8.134, 6.746], [6.599, 0.377, 8.36], [6.583, 7.89, 6.289], [2.807, 3.447, 16.946], [2.986, 9.124, 20.977], [6.57, 5.491, 24.602], [1.65, 0.243, 22.796], [4.402, 3.702, 20.428], [2.762, 8.99, 23.078], [8.376, 3.675, 18.93], [9.427, 3.741, 22.598], [3.521, 9.997, 18.69], [1.71, 5.479, 19.384], [5.589, 8.991, 20.662], [9.58, 3.807, 20.533], [4.127, 1.993, 24.567], [9.418, 7.176, 20.455], [0.175, 0.239, 24.184], [4.18, 0.243, 22.602], [9.376, 1.992, 24.558], [2.764, 1.992, 23.087], [8.011, 5.49, 23.074], [9.374, 5.495, 24.554], [6.571, 8.986, 24.603], [3.237, 1.989, 20.808], [1.318, 1.991, 24.61], [5.426, 0.237, 24.187], [4.178, 3.74, 22.603], [8.261, 9.034, 20.93], [2.97, 10.475, 15.032], [6.897, 3.738, 22.796], [4.332, 7.4, 20.438], [5.425, 7.238, 24.181], [0.244, 5.492, 20.744], [5.425, 3.739, 24.188], [8.013, 1.99, 23.08], [8.218, 5.38, 20.911], [3.042, 5.384, 20.984], [1.648, 3.741, 22.797], [3.279, 4.191, 18.743], [5.852, 3.56, 18.909], [9.425, 7.239, 22.591], [6.898, 0.239, 22.793], [1.851, 1.94, 17.816], [1.1, 4.684, 17.58], [7.051, 1.967, 19.353], [0.173, 3.74, 24.186], [6.967, 9.079, 18.911], [2.761, 5.492, 23.081], [1.317, 5.493, 24.604], [9.429, 0.244, 22.596], [2.621, 7.276, 19.179], [4.176, 7.238, 22.597], [6.57, 1.987, 24.607], [4.487, 0.286, 20.487], [5.85, 0.41, 18.864], [8.559, 1.956, 20.911], [9.547, 0.064, 20.515], [5.45, 5.739, 20.163], [7.778, 7.225, 19.329], [0.67, 8.745, 17.556], [0.818, 0.626, 19.501], [0.172, 7.24, 24.178], [8.344, 0.232, 18.94], [1.644, 7.241, 22.786], [4.128, 8.988, 24.553], [8.011, 8.989, 23.073], [1.692, 9.186, 19.211], [5.772, 1.982, 20.88], [6.895, 7.24, 22.785], [1.319, 8.987, 24.603], [7.051, 5.304, 18.946], [9.377, 8.991, 24.548], [4.126, 5.493, 24.558], [5.16, 9.493, 15.245], [0.209, 8.832, 20.513], [0.481, 3.688, 12.736], [10.312, 1.743, 14.215], [6.917, 0.252, 13.819], [6.741, 2.26, 15.524], [5.142, 4.309, 13.35], [2.809, 4.283, 12.649], [0.761, 6.696, 16.326], [1.169, 1.893, 18.982], [10.415, 4.756, 12.099], [5.65, 4.888, 12.239], [7.603, 7.166, 16.492], [7.146, 6.016, 17.111], [2.039, 4.744, 15.529], [1.234, 5.409, 16.397], [0.987, 1.052, 14.364], [3.853, 9.597, 15.599], [3.878, 3.791, 13.307], [1.786, 3.404, 12.516], [5.052, 8.156, 18.396], [4.1, 8.983, 17.891], [0.722, 2.994, 19.687], [1.813, 10.462, 14.312], [5.692, 3.166, 15.432], [4.586, 3.043, 16.204], [7.477, 8.408, 17.058], [0.416, 7.423, 17.458], [3.489, 8.839, 16.682], [0.004, 6.771, 18.63], [10.258, 2.978, 13.63]]}, "structure_after_r2SCAN": {"cell_angstrom": [10.5, 10.5, 30.0], "elements": "O O Si O O O O Si Si O O Si O O O Si O O Si Si Si O O Si O O O Si O O Si Si O O O O O Si Si O O O Si Si O O Si O O Si O O O O O O O O O Si O Si Si O O O O Si Si O O Si Hf O O O Hf Hf O O O Hf O Hf O Hf Hf O O Hf Hf O O O O Hf O O O O Hf Hf O Hf Hf O O O O O O O O O Hf Hf Hf Hf O O O O O Hf O O Hf O O O O Hf O O O Hf Hf O O O Hf O O O O B B O O B B O B O O B O O B O B O O O B O B B O O B O O O", "tags": "100010111010110001101101111100110011101101010001000101011110010100001000112212121111212222222122211212122112112211121222122111111112122211221221111111111111111111111111111111", "positions_angstrom": [[9.247, 1.754, 11.166], [0.514, 7.755, 8.188], [7.578, 5.099, 6.226], [5.448, 2.96, 7.581], [0.001, 9.801, 11.441], [6.96, 9.418, 6.009], [0.802, 7.295, 11.92], [7.722, 2.282, 11.324], [2.552, 0.55, 9.666], [1.35, 4.02, 5.642], [1.513, 9.401, 13.562], [0.034, 3.964, 6.626], [1.067, 1.033, 10.045], [4.872, 9.407, 12.741], [3.249, 5.728, 5.872], [6.077, 6.374, 8.48], [7.47, 6.648, 5.653], [9.845, 6.2, 9.934], [9.845, 0.433, 10.357], [3.808, 7.034, 6.636], [5.966, 4.541, 10.645], [7.347, 3.678, 10.564], [5.039, 7.69, 5.808], [7.748, 1.534, 14.154], [5.794, 3.927, 14.411], [8.334, 9.901, 10.352], [6.599, 1.226, 10.824], [8.348, 7.398, 13.668], [6.71, 7.757, 7.913], [0.316, 5.029, 7.818], [6.864, 10.388, 9.9], [4.348, 9.287, 11.225], [4.504, 6.445, 8.01], [2.979, 3.756, 7.713], [9.289, 1.222, 14.625], [3.324, -0.0, 10.997], [2.838, 5.517, 12.16], [4.164, 3.02, 8.538], [9.951, 6.141, 11.52], [9.608, 8.448, 13.662], [4.05, 3.232, 5.39], [1.907, 6.17, 9.765], [5.555, 2.891, 5.974], [0.3, 8.852, 12.652], [9.461, 0.794, 8.82], [3.743, 1.508, 8.946], [9.966, 0.881, 7.291], [5.641, 9.32, 10.253], [0.534, 10.145, 6.978], [2.902, 4.169, 6.122], [2.411, 9.718, 8.718], [8.63, 6.613, 12.261], [6.595, 4.036, 5.462], [6.904, 8.089, 13.63], [0.008, 2.388, 7.014], [7.581, 2.558, 12.925], [8.333, 6.388, 14.927], [6.157, 6.039, 10.041], [3.434, 7.9, 11.15], [0.559, 6.25, 8.829], [9.084, 4.483, 6.061], [6.096, 9.473, 13.774], [1.488, 8.949, 7.632], [4.688, 3.841, 9.882], [8.576, 0.774, 6.481], [6.12, 1.372, 5.799], [6.996, 5.216, 7.762], [7.029, 0.372, 6.735], [2.375, 6.717, 11.211], [2.605, 8.134, 6.746], [6.599, 0.377, 8.36], [6.583, 7.89, 6.289], [2.697, 2.689, 16.397], [3.026, 8.386, 20.502], [6.636, 4.758, 24.123], [1.717, -0.49, 22.317], [4.4, 2.982, 19.906], [2.828, 8.257, 22.599], [8.4, 2.963, 18.453], [9.494, 3.009, 22.119], [3.527, 9.298, 18.216], [1.736, 4.753, 18.88], [5.619, 8.265, 20.206], [9.6, 3.077, 20.051], [4.194, 1.26, 24.088], [9.467, 6.462, 19.971], [0.242, -0.493, 23.704], [4.247, -0.489, 22.123], [9.443, 1.26, 24.079], [2.831, 1.26, 22.608], [8.078, 4.758, 22.595], [9.441, 4.763, 24.075], [6.638, 8.253, 24.124], [3.262, 1.253, 20.334], [1.385, 1.258, 24.131], [5.493, -0.496, 23.708], [4.245, 3.007, 22.124], [8.3, 8.322, 20.458], [3.062, 10.421, 15.013], [6.964, 3.006, 22.316], [4.355, 6.678, 19.944], [5.491, 6.505, 23.702], [0.265, 4.767, 20.227], [5.492, 3.006, 23.709], [8.08, 1.257, 22.601], [8.251, 4.654, 20.438], [3.068, 4.651, 20.488], [1.714, 3.008, 22.318], [3.241, 3.417, 18.234], [5.864, 2.859, 18.436], [9.492, 6.507, 22.112], [6.964, -0.494, 22.314], [1.811, 1.195, 17.37], [1.082, 4.007, 17.068], [7.063, 1.256, 18.844], [0.239, 3.008, 23.707], [6.988, 8.379, 18.495], [2.828, 4.76, 22.602], [1.384, 4.76, 24.125], [9.496, -0.488, 22.116], [2.648, 6.548, 18.688], [4.242, 6.505, 22.118], [6.637, 1.254, 24.128], [4.518, -0.429, 20.01], [5.863, -0.313, 18.394], [8.571, 1.234, 20.433], [9.568, -0.641, 20.04], [5.471, 5.02, 19.698], [7.813, 6.511, 18.888], [0.739, 8.099, 17.066], [0.858, -0.101, 19.097], [0.239, 6.507, 23.699], [8.368, -0.486, 18.471], [1.711, 6.508, 22.307], [4.194, 8.256, 24.074], [8.078, 8.257, 22.594], [1.716, 8.458, 18.762], [5.801, 1.263, 20.379], [6.962, 6.507, 22.306], [1.386, 8.255, 24.124], [7.078, 4.59, 18.503], [9.443, 8.258, 24.069], [4.192, 4.76, 24.079], [5.334, 9.761, 15.179], [0.232, 8.118, 20.053], [0.556, 3.644, 12.581], [10.458, 1.747, 14.167], [7.194, 0.123, 13.61], [6.852, 2.06, 15.412], [5.166, 4.125, 13.225], [2.866, 4.15, 12.431], [0.78, 6.053, 15.838], [1.185, 1.16, 18.551], [10.455, 4.763, 12.088], [5.739, 4.834, 12.224], [7.598, 6.498, 16.109], [7.149, 5.334, 16.693], [2.051, 4.124, 15.026], [1.249, 4.767, 15.898], [1.182, 1.153, 14.476], [4.011, 9.509, 15.389], [3.938, 3.559, 13.003], [1.811, 3.324, 12.183], [5.029, 7.442, 17.942], [4.16, 8.332, 17.395], [0.74, 2.266, 19.247], [1.875, 10.461, 14.342], [5.708, 2.84, 15.247], [4.568, 2.486, 15.871], [7.426, 7.74, 16.656], [0.455, 6.782, 16.967], [3.733, 8.357, 16.094], [0.043, 6.133, 18.144], [10.382, 2.935, 13.52]]}, "run_times": ["melt and quench of 2 cells with the learned potential PET-MAD, 64 runs (174 atoms): 2,327 to 4,877 s each on 4 vCPUs (AMD EPYC, Intel Xeon).", "r²SCAN relaxation, 128 runs (174 atoms): 106 to 581 s each on 16 vCPUs (AMD EPYC, Intel Xeon).", "HSE06 single point, 4 runs (174 atoms): 406 to 969 s each on 16 vCPUs (AMD EPYC, Intel Xeon)."]}